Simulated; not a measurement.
{"material": "ScRe₂ on GaN(000-1)", "family": "contacts to nitride semiconductors", "design": {"semiconductor": "GaN", "face": "(000-1)", "contact": "ScRe2"}, "name": "ScRe₂ on GaN(000-1)", "semiconductor": "GaN", "semiconductor_face": "(000-1)", "contact": "ScRe2", "contact_structure": "relaxed from COD 1522214", "contact_space_group": "P6_3/mmc", "spin": "none, so any magnetic order is left out", "terminating_element": null, "segregated_element": null, "method": "Periodic cells of alternating semiconductor and contact, each with two interfaces and its own orientation of the contact, which takes the strain. The learned potential PET-MAD chose each cell's endings and arrangement. Our DFT code then relaxed all but the semiconductor's middle in r²SCAN (PAW, 480 eV). A barrier joins r²SCAN's Fermi level to the bulk's HSE06 band edges through the electrostatic potential in that middle, with spin–orbit coupling in the valence edge. It is the named face's, and the interface energy is the mean of that face's and the opposite one's. The interface energy is against the bulk semiconductor and the strained contact, whose strain energy is the learned potential's, at the chemical potentials given, which are in the middle of any range that is left free, and against the pure element for any added atoms. That with no reservoir has each cell at the potentials that favour it least, of those that the two crystals allow. A relaxation has settled once its forces are under 0.12 eV/Å and the next step promises under 0.03 eV, or once they are under 0.35 eV/Å and two steps have gained under 0.03 eV.", "check_against_measurements": {"summary": "This method failed its comparison with measurements on such contacts. Against published electron barriers of 13 contacts on GaN and AlN, it was 1.16 eV off (root mean square), though studies of n-type and p-type layers differ by more than that among themselves. Within one study, the difference between two contacts was 1.00 eV off, which is worse than the 0.42 eV of predicting none. AlGaN₂, BN, most compounds and interface energies are unchecked. That comparison came before the search was made to favour stoichiometric faces, and a rerun of most of its cases was still worse than predicting none. The calculated gaps of GaN and AlN are 3.15 and 5.61 eV, against a measured 3.43 (Liu et al., MRS Proceedings) and 6.02 (Physical Review B 82, 075208, 2010). So these values are this method's, and aren't known to be a real contact's.", "properties": {}}, "notes": ["with one cell, the barrier is that of the arrangement found, and another search could give a different one", "on this polar face the barrier is rough, as the potential's slope in the semiconductor's middle is followed in a straight line to the face", "every interface is clean and at 0 K; the search lets the outer 3 to 4 Å of each crystal mix, which for a reactive metal can take up most or all of the contact, as that may be only 11 Å thick", "the search is short and can miss the lowest arrangement, and the barriers have no image lowering or band bending", "the k-mesh is shifted to leave out the zone's centre, so states at a band's very edge aren't sampled; a negative barrier means that the Fermi level lies in the band, and its size is rough", "VASP supplied the band edges' small steps from the k-mesh to the true extrema, and the spin–orbit shift", "in choosing the cells, any more or less N than a stoichiometric face has was priced at whichever end of the semiconductor's range of chemical potentials favours it least", "the search could add or remove outer atoms, so the element that meets the contact needn't be the one that usually ends this face"], "caution": "Some of these results are doubtful; see the notes after them.", "electron_barrier_eV": -0.35, "hole_barrier_eV": 3.5, "hse06_band_gap_eV": 3.15, "interface_energy_J_per_m2": 0.2, "interface_energy_with_no_reservoir_J_per_m2": 1.42, "values_are": "means over the cells", "cells_without_a_result": 0, "barrier_standard_error_eV": 0.27, "barrier_standard_error_is": "from the 0.27 eV by which such a contact's cells usually scatter", "chemical_potentials_against_the_elements_eV": {"Ga": -0.65, "N": -0.65, "Sc": -0.59, "Re": -0.3}, "cells": [{"contact_face": "(0001)", "contact_strains_percent": [4.9, 4.9], "area_angstrom2": 26.4, "formula": "Ga24N27Re17Sc12", "electron_barrier_eV": -0.35, "hole_barrier_eV": 3.5, "interface_energy_J_per_m2": 0.2, "rough_electron_barrier_at_the_opposite_face_eV": 1.17, "depth_of_the_deepest_atom_whose_bonding_differs_from_the_bulks_angstrom": 5.1, "k_mesh": [6, 6, 1], "largest_force_eV_per_angstrom": 0.19, "relaxation_settled": true, "thickest_mixed_layer_angstrom": 1.3, "contact_atoms": 29, "contact_atoms_over_3.6_angstrom_from_the_semiconductors": 19, "structure_from_the_learned_potential": {"lattice_angstrom": [[4.783, 2.761, 0.0], [-4.783, 2.761, 0.0], [-0.183, 1.612, 42.325]], "species": ["Re", "Re", "Re", "Sc", "Re", "Sc", "N", "N", "N", "Ga", "Sc", "Ga", "N", "Ga", "N", "N", "Ga", "Ga", "Ga", "Ga", "N", "N", "N", "Ga", "Ga", "Ga", "N", "N", "N", "Ga", "Ga", "Ga", "N", "N", "N", "Ga", "Ga", "Ga", "N", "N", "N", "Ga", "Ga", "Ga", "N", "N", "N", "Ga", "Ga", "Ga", "N", "N", "N", "Ga", "Ga", "Sc", "N", "N", "N", "Sc", "Re", "Sc", "Re", "Re", "Re", "Sc", "Re", "Sc", "Re", "Re", "Re", "Sc", "Re", "Sc", "Re", "Re", "Re", "Sc", "Re", "Sc"], "cartesian_positions_angstrom": [[-3.748, 1.643, -15.481], [-1.476, 0.311, -15.436], [0.993, 1.735, -15.395], [-1.454, 3.174, -13.647], [0.009, 0.419, -13.454], [1.647, 3.094, -12.938], [-1.324, 1.373, -12.234], [2.308, 1.373, -11.978], [0.414, 4.524, -11.928], [3.627, 2.402, -10.937], [-2.582, 2.448, -10.923], [3.194, 3.295, -8.554], [-1.694, 2.52, -8.977], [-0.28, 3.316, -7.786], [1.561, 2.57, -7.575], [-0.021, 5.325, -7.524], [-3.018, 3.353, -7.776], [-1.585, 2.782, -5.568], [-0.03, -0.014, -5.508], [1.612, 2.753, -5.527], [-3.212, 3.682, -4.878], [3.182, 3.686, -4.894], [0.028, 3.681, -4.862], [-3.188, 3.682, -2.917], [3.188, 3.682, -2.917], [0.0, 3.682, -2.917], [-1.594, 2.761, -2.277], [0.0, 0.0, -2.277], [1.594, 2.761, -2.277], [-1.594, 2.761, -0.32], [0.0, 0.0, -0.32], [1.594, 2.761, -0.32], [-3.188, 3.682, 0.32], [3.188, 3.682, 0.32], [0.0, 3.682, 0.32], [-3.188, 3.682, 2.277], [3.188, 3.682, 2.277], [0.0, 3.682, 2.277], [-1.594, 2.761, 2.917], [0.0, 0.0, 2.917], [1.594, 2.761, 2.917], [-1.593, 2.764, 4.864], [0.002, 0.004, 4.847], [1.595, 2.765, 4.847], [-3.197, 3.691, 5.518], [3.189, 3.671, 5.519], [0.009, 3.691, 5.517], [1.592, 0.928, 7.44], [0.003, 3.69, 7.439], [3.188, 3.676, 7.442], [-1.594, 2.763, 8.043], [-4.778, 2.767, 8.162], [1.588, 2.765, 8.163], [-4.746, 2.779, 10.09], [1.559, 2.794, 10.092], [-1.593, 2.716, 10.088], [3.184, 3.576, 10.909], [0.06, 3.746, 10.94], [1.535, 0.981, 10.945], [-1.582, 4.618, 12.299], [0.035, 1.819, 12.608], [1.564, 4.587, 12.886], [3.971, 3.21, 14.559], [1.629, 1.869, 14.563], [-0.831, 3.285, 14.604], [-3.206, 1.875, 16.049], [-0.029, 1.881, 16.62], [3.164, 1.878, 17.092], [-3.983, 3.209, 18.671], [-1.697, 1.883, 18.68], [0.798, 3.316, 18.682], [3.155, 1.887, 20.246], [-0.033, 1.887, 20.72], [-3.223, 1.894, 21.226], [3.913, 3.222, 22.776], [1.619, 1.907, 22.786], [-0.853, 3.325, 22.794], [-3.226, 1.906, 24.34], [-0.033, 1.897, 24.867], [3.181, 1.907, 25.394]]}, "structure_relaxed_in_r2scan": {"lattice_angstrom": [[4.783, 2.761, 0.0], [-4.783, 2.761, 0.0], [-0.311, 1.359, 42.394]], "species": ["Re", "Re", "Re", "Sc", "Re", "Sc", "N", "N", "N", "Ga", "Sc", "Ga", "N", "Ga", "N", "N", "Ga", "Ga", "Ga", "Ga", "N", "N", "N", "Ga", "Ga", "Ga", "N", "N", "N", "Ga", "Ga", "Ga", "N", "N", "N", "Ga", "Ga", "Ga", "N", "N", "N", "Ga", "Ga", "Ga", "N", "N", "N", "Ga", "Ga", "Ga", "N", "N", "N", "Ga", "Ga", "Sc", "N", "N", "N", "Sc", "Re", "Sc", "Re", "Re", "Re", "Sc", "Re", "Sc", "Re", "Re", "Re", "Sc", "Re", "Sc", "Re", "Re", "Re", "Sc", "Re", "Sc"], "cartesian_positions_angstrom": [[-3.645, 1.834, -15.464], [-1.37, 0.511, -15.46], [1.119, 1.942, -15.44], [-1.338, 3.316, -13.676], [0.237, 0.57, -13.477], [1.77, 3.272, -12.957], [-1.201, 1.491, -12.243], [2.404, 1.508, -12.025], [0.562, 4.667, -11.914], [3.746, 2.563, -11.005], [-2.418, 2.591, -10.95], [3.269, 3.301, -8.605], [-1.614, 2.538, -8.95], [-0.176, 3.347, -7.869], [1.605, 2.56, -7.57], [0.039, 5.311, -7.516], [-2.943, 3.339, -7.735], [-1.593, 2.788, -5.569], [-0.022, -0.014, -5.516], [1.62, 2.756, -5.536], [-3.219, 3.693, -4.848], [3.188, 3.688, -4.885], [0.028, 3.681, -4.854], [-3.188, 3.682, -2.917], [3.188, 3.682, -2.917], [0.0, 3.682, -2.917], [-1.594, 2.761, -2.277], [0.0, 0.0, -2.277], [1.594, 2.761, -2.277], [-1.594, 2.761, -0.32], [0.0, 0.0, -0.32], [1.594, 2.761, -0.32], [-3.188, 3.682, 0.32], [3.188, 3.682, 0.32], [0.0, 3.682, 0.32], [-3.188, 3.682, 2.277], [3.188, 3.682, 2.277], [0.0, 3.682, 2.277], [-1.594, 2.761, 2.917], [0.0, 0.0, 2.917], [1.594, 2.761, 2.917], [-1.594, 2.761, 4.872], [0.0, 0.001, 4.86], [1.593, 2.763, 4.858], [-3.194, 3.689, 5.507], [3.188, 3.674, 5.508], [0.005, 3.686, 5.507], [1.594, 0.928, 7.451], [0.001, 3.685, 7.453], [3.187, 3.678, 7.454], [-1.594, 2.761, 8.042], [-4.778, 2.765, 8.123], [1.59, 2.765, 8.139], [-4.754, 2.762, 10.083], [1.543, 2.798, 10.104], [-1.63, 2.71, 10.132], [3.198, 3.555, 10.867], [0.048, 3.751, 10.896], [1.476, 1.007, 10.928], [-1.622, 4.591, 12.302], [-0.104, 1.778, 12.597], [1.514, 4.587, 13.003], [3.932, 3.22, 14.598], [1.631, 1.88, 14.62], [-0.865, 3.275, 14.616], [-3.219, 1.894, 16.142], [-0.028, 1.884, 16.648], [3.165, 1.889, 17.186], [-3.967, 3.228, 18.732], [-1.692, 1.897, 18.73], [0.81, 3.329, 18.735], [3.174, 1.901, 20.279], [-0.021, 1.896, 20.784], [-3.206, 1.9, 21.28], [3.938, 3.211, 22.832], [1.655, 1.892, 22.828], [-0.841, 3.322, 22.829], [-3.206, 1.887, 24.357], [-0.02, 1.887, 24.918], [3.152, 1.862, 25.418]]}}], "notes_on_the_results": {"notes": ["in cell 1 one or more of the contact's atoms have at least four N neighbours, as in their nitride, which the mixed layer's thickness can miss; the barrier is that of this reacted interface", "in cell 1 the two interfaces together hold much more N than the semiconductor's formula gives, as the search could add and remove atoms; a real contact with less N to draw on could have another barrier", "at electron barriers under 0.29 eV the Fermi level is inside r²SCAN's own conduction band, whose electrons may hold the barrier up", "the search could add or remove atoms at the chemical potentials given, as if from a reservoir, and the interface energy includes what that gained; had the two crystals been their only source, with pure elements left over, the same cells would give 1.42 J/m², or less if those elements reacted in turn"]}, "run_times": ["structure search with the learned potential PET-MAD (80 atoms): 568 s on 16 vCPUs (AMD EPYC).", "r²SCAN relaxation in our DFT code (80 atoms): 339 s on 16 vCPUs (AMD EPYC).", "r²SCAN single point in our DFT code (80 atoms): 356 s on 16 vCPUs (Intel Xeon)."]}